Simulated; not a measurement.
{"material": "amorphous Al₅₅La₃₁Si₁₄ oxynitride with 16% N", "family": "silicate glasses and oxynitrides", "design": {"base": "Al", "second": "La", "second_percent": 31, "third": "Si", "third_percent": 14, "fourth": null, "fourth_percent": 0, "nitrogen": 16}, "nominal_atomic_percent": {"Al": 22.42, "La": 12.63, "N": 9.48, "O": 49.77, "Si": 5.71}, "method": "One cell of this glass, which learned potentials quenched from the melt and DFT then relaxed. One cell's values scatter about the glass's. Springs kept the hot anions from pairing. So fast a quench leaves more disorder than a real glass has, and the composition may really crystallise or unmix. VASP then calculated the cells in r²SCAN+rVV10 at one k-point, without spin. A cell counts as relaxed if no force is over 0.15 eV/Å. A learned potential proposes how the ions follow a strain or a field, and directions in which it slides are pinned. That can leave one cell's modulus a fifth too high. The moduli are Voigt's averages, an upper bound. Neighbours are counted within 1.32 times the cation's usual distance to its three nearest anions, and their means are over the cations. The mean bond length averages each kind of bond's median. The formation energy is from the elements' crystals and molecules, whose runs had their own cutoff and k-meshes, with no correction. The electrons' responses are plain r²SCAN's. The spectrum is of independent electrons on a finer mesh, with the empty bands raised by HSE06's shift. Tauc's line is fitted where α is 30,000 to 200,000 per cm, and no gap is given where it ends well below the cells' lowest transitions. The index is at 633 nm, from ε∞ in a finite field, with that spectrum's dispersion.", "check_against_measurements": {"summary": "Against measurements on dense films and bulk glasses of oxides and oxynitrides, this method's mean error, and its root-mean-square error in a change, were: density 1% low and 5% (45 cases); Young's modulus 18% low and 21% (29 cases); index 1% high and 3% (34 cases); dielectric constant κ 3% low and 37% (76 cases); Tauc gap 13% low and 23% (31 cases, and 1 with no value). Over amorphous materials of all sorts, they were 1% high and 2% for 50 bond lengths, and 1% high and 13% for 53 coordination numbers. No formation energy or thermal conductivity was compared.", "properties": {"density": {"bar": "met", "least_change_taken_as_resolved": "12%"}, "Young's modulus": {"bar": "missed, with an error in a change of 21% (23% among films), against a bar of 11% and 64% for predicting no change", "least_change_taken_as_resolved": "26%"}, "refractive index": {"bar": "missed, with an error in a change of 4.1% among films, against a bar of 3.5% and 19% for predicting no change", "least_change_taken_as_resolved": "7%"}, "dielectric constant κ": {"bar": "missed, with an error in a change of 37% (45% among films), against a bar of 15% and 90% for predicting no change", "least_change_taken_as_resolved": "57%"}, "Tauc gap": {"bar": "missed, with an error in a change of 23%, against a bar of 9% and 39% for predicting no change", "least_change_taken_as_resolved": "26%"}, "mean bond length": {"bar": "missed, with an error in a change of 2.7% among films, against a bar of 2% and 22% for predicting no change", "least_change_taken_as_resolved": "4%"}, "mean coordination number": {"bar": "missed, with an error in a change of 13% (15% among films), against a bar of 10% and 69% for predicting no change", "least_change_taken_as_resolved": "17%"}}}, "atoms_in_the_cell": {"Al": 23, "La": 12, "N": 9, "O": 51, "Si": 6}, "density_g_per_cm3": 4.201, "youngs_modulus_gpa": 99.067, "mean_coordination": 5.0, "mean_bond_length_angstrom": 2.101, "formation_energy_ev_per_atom": -3.065, "static_dielectric_constant": 14.303, "refractive_index": 1.841, "tauc_gap_ev": 5.448, "bulk_modulus_gpa": 96.306, "shear_modulus_gpa": 37.284, "electronic_dielectric_constant": 3.315, "hse06_gap_between_levels_at_gamma_ev": 4.452, "failures": [], "structure_from_the_learned_potential": {"cubic_cell_side_angstrom": 11.039, "positions_angstrom": {"Al": [[3.06, 2.66, 5.141], [9.527, 7.555, 3.257], [7.608, 5.083, 3.448], [3.756, 10.041, 5.905], [8.272, 1.526, 8.521], [9.772, 3.427, 1.603], [3.482, 8.921, 1.075], [10.258, 8.228, 6.385], [8.987, 9.96, 1.088], [7.193, 9.972, 10.219], [5.98, 7.201, 8.787], [8.318, 1.463, 5.209], [0.114, 1.77, 3.907], [10.436, 1.223, 10.745], [5.867, 2.714, 3.895], [2.263, 6.997, 7.024], [5.285, 6.934, 2.736], [0.994, 10.721, 1.907], [3.898, 0.657, 0.734], [2.536, 3.693, 7.74], [1.449, 2.579, 1.453], [3.541, 0.664, 3.262], [3.779, 4.323, 2.763]], "La": [[4.823, 1.417, 8.546], [0.276, 0.749, 7.002], [10.911, 4.203, 9.291], [1.649, 8.46, 4.213], [8.361, 6.266, 0.391], [10.868, 8.889, 9.568], [1.112, 6.003, 1.447], [10.872, 4.861, 5.161], [4.209, 4.284, 10.75], [6.896, 2.074, 1.041], [6.47, 10.111, 3.408], [5.233, 4.869, 6.267]], "N": [[2.35, 1.001, 1.823], [5.474, 9.537, 5.483], [10.336, 8.573, 4.613], [0.163, 3.111, 2.671], [8.756, 9.266, 2.732], [11.013, 11.02, 3.41], [7.392, 5.876, 8.781], [6.621, 4.155, 4.682], [2.354, 8.072, 8.551]], "O": [[10.469, 9.573, 7.494], [2.782, 5.347, 7.176], [9.215, 1.978, 0.708], [7.831, 1.571, 6.868], [1.481, 10.668, 8.98], [9.677, 4.988, 7.314], [8.223, 3.997, 2.176], [4.929, 0.424, 2.178], [1.567, 1.835, 4.953], [7.075, 0.498, 9.343], [4.037, 5.901, 2.133], [8.775, 9.092, 10.586], [6.302, 8.626, 9.66], [7.383, 10.723, 0.836], [9.917, 2.248, 5.106], [8.331, 3.213, 9.145], [6.665, 4.316, 10.811], [3.79, 10.191, 10.974], [0.9, 3.148, 7.453], [1.957, 5.646, 9.912], [1.963, 9.959, 6.52], [3.955, 10.375, 7.744], [3.407, 7.893, 5.908], [5.176, 3.306, 2.346], [4.471, 6.463, 9.483], [3.148, 10.388, 4.286], [10.682, 10.676, 0.59], [5.381, 6.882, 4.525], [0.997, 6.258, 3.657], [0.7, 2.359, 10.892], [10.217, 4.73, 0.456], [9.065, 5.991, 3.996], [6.909, 6.377, 2.343], [9.918, 1.052, 9.062], [2.599, 3.902, 1.474], [4.814, 8.534, 2.192], [8.822, 7.48, 7.026], [4.381, 1.757, 4.402], [0.637, 7.081, 6.402], [5.797, 3.659, 8.42], [9.914, 6.586, 9.338], [3.112, 3.082, 9.242], [1.891, 9.201, 1.936], [3.69, 2.778, 6.749], [3.306, 4.221, 4.427], [2.795, 7.568, 0.197], [8.746, 10.792, 4.983], [5.619, 7.179, 7.067], [4.799, 1.85, 10.852], [10.126, 7.206, 1.618], [7.137, 1.484, 3.806]], "Si": [[2.472, 9.746, 8.116], [5.119, 7.947, 5.723], [7.074, 4.244, 9.225], [9.733, 10.031, 3.95], [2.92, 6.973, 9.743], [8.926, 6.244, 8.026]]}}, "structure_relaxed_by_dft": {"cubic_cell_side_angstrom": 11.034, "positions_angstrom": {"Al": [[3.072, 2.645, 5.128], [9.508, 7.547, 3.272], [7.615, 5.078, 3.442], [3.755, 10.031, 5.893], [8.27, 1.553, 8.525], [9.769, 3.418, 1.586], [3.461, 8.898, 1.078], [10.237, 8.208, 6.396], [8.983, 9.948, 1.103], [7.194, 9.981, 10.218], [5.97, 7.206, 8.798], [8.304, 1.465, 5.214], [0.117, 1.764, 3.902], [10.446, 1.212, 10.728], [5.865, 2.698, 3.876], [2.278, 7.001, 7.011], [5.288, 6.93, 2.733], [0.993, 10.703, 1.915], [3.881, 0.642, 0.711], [2.554, 3.708, 7.699], [1.453, 2.569, 1.451], [3.547, 0.651, 3.246], [3.791, 4.318, 2.752]], "La": [[4.837, 1.424, 8.522], [0.248, 0.736, 6.967], [10.924, 4.187, 9.274], [1.629, 8.463, 4.229], [8.363, 6.239, 0.406], [10.871, 8.881, 9.577], [1.109, 5.992, 1.47], [10.871, 4.829, 5.204], [4.18, 4.262, 10.721], [6.886, 2.068, 1.019], [6.451, 10.098, 3.406], [5.259, 4.866, 6.252]], "N": [[2.346, 0.986, 1.824], [5.483, 9.544, 5.49], [10.318, 8.563, 4.629], [0.16, 3.097, 2.663], [8.736, 9.26, 2.752], [11.01, 11.001, 3.422], [7.389, 5.889, 8.811], [6.613, 4.143, 4.657], [2.368, 8.08, 8.547]], "O": [[10.455, 9.556, 7.503], [2.832, 5.362, 7.152], [9.214, 1.969, 0.687], [7.812, 1.602, 6.872], [1.47, 10.683, 8.977], [9.65, 4.978, 7.33], [8.225, 4.006, 2.157], [4.929, 0.425, 2.147], [1.571, 1.834, 4.942], [7.085, 0.528, 9.364], [4.046, 5.896, 2.12], [8.775, 9.102, 10.582], [6.297, 8.636, 9.661], [7.376, 10.712, 0.849], [9.919, 2.228, 5.111], [8.32, 3.232, 9.166], [6.628, 4.322, 10.823], [3.744, 10.164, 10.958], [0.905, 3.22, 7.367], [1.94, 5.641, 9.874], [1.953, 9.963, 6.518], [3.947, 10.391, 7.733], [3.416, 7.914, 5.902], [5.18, 3.292, 2.327], [4.471, 6.47, 9.516], [3.157, 10.37, 4.272], [10.682, 10.667, 0.597], [5.399, 6.9, 4.521], [1.013, 6.243, 3.674], [0.71, 2.353, 10.885], [10.217, 4.726, 0.445], [9.065, 5.976, 4.015], [6.928, 6.394, 2.353], [9.931, 1.09, 9.035], [2.597, 3.896, 1.479], [4.813, 8.524, 2.172], [8.792, 7.46, 7.012], [4.387, 1.741, 4.382], [0.636, 7.075, 6.42], [5.783, 3.674, 8.425], [9.918, 6.598, 9.336], [3.082, 3.067, 9.208], [1.881, 9.175, 1.953], [3.71, 2.77, 6.732], [3.332, 4.207, 4.419], [2.744, 7.553, 0.205], [8.762, 10.795, 5.019], [5.606, 7.167, 7.078], [4.778, 1.836, 10.821], [10.127, 7.212, 1.632], [7.143, 1.475, 3.794]], "Si": [[2.468, 9.757, 8.119], [5.139, 7.957, 5.732], [7.058, 4.26, 9.24], [9.719, 10.022, 3.965], [2.907, 6.974, 9.74], [8.909, 6.247, 8.042]]}}, "run_times": ["melt and quench on the learned potential PET-MAD-S 1.6 (with VASP's single points, to correct its pressure), 6 runs (98 to 103 atoms): 6,099 to 7,184 s each on 4 vCPUs (AMD EPYC).", "r²SCAN+rVV10 relaxation in VASP, 6 runs (98 to 103 atoms): 336 to 1,389 s each on 16 vCPUs (AMD EPYC, Intel Xeon).", "r²SCAN response to a field in VASP, 4 runs (98 to 103 atoms): 889 to 2,263 s each on 16 vCPUs (AMD EPYC, Intel Xeon).", "r²SCAN response to a field in VASP (again, by damped steps, as the Born charges had missed their sum rule) (103 atoms): 2,690 s on 16 vCPUs (AMD EPYC).", "r²SCAN+rVV10 force constants in VASP, 4 runs (98 to 103 atoms): 784 to 1,348 s each on 16 vCPUs (AMD EPYC, Intel Xeon).", "r²SCAN+rVV10 elastic constants in VASP, 6 runs (98 to 103 atoms): 1,404 to 2,096 s each on 16 vCPUs (AMD EPYC, Intel Xeon).", "HSE06 levels in VASP, 4 runs (98 to 103 atoms): 210 to 270 s each on 16 vCPUs (AMD EPYC, Intel Xeon).", "r²SCAN optical spectrum in VASP, 4 runs (98 to 103 atoms): 673 to 904 s each on 16 vCPUs (AMD EPYC, Intel Xeon)."]}